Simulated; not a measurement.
{"formula": "Tm3Rh3Ga8", "space_group": "Immm", "property": "optical response and colour of a metal", "method": {"name": "r²SCAN", "program": "our DFT code", "known_error": "In our tests on 21 metals, its reflectance near 633 nm missed the measured one by 4 percentage points in the median, but by 19 to 28 in copper, TiN and AuAl₂, and in an earlier test by 38 in VN."}, "notes": ["The spectrum is that of independent particles, without local fields or spin–orbit coupling. The free electrons' damping isn't calculated, but taken as 0.1 eV. The transitions between bands are smeared by 0.1 eV, and their lifetimes, which would smooth peaks and dips, are left out.", "A reflectance is a flat surface's at normal incidence, and the colour is that of its mirror reflection in daylight. They and ε are means over polarisations. The film is free-standing and has that mean ε, and the sunlight is AM1.5G. The sphere is far smaller than the wavelength, and a value for a range is a mean over photon energy. The dip is the lowest clear local minimum from 390 to 750 nm, and its place is only rough.", "The 4f electrons of Tm are held in the core, so every transition from or to them is missing.", "The lowest plasmon is taken as the first energy at which ε₁ rises through zero with an ε₂ under 2, or under 5 if that zero is sharp. The strongest peak of energy loss can lie far higher. Over 8 eV ε₁ often grazes zero, so the plasmon can be many eV wide, and another zero could have counted. Its energy hasn't been tested against measurement.", "The remaining notes are on the crystal's structure and ground state.", "Tm is calculated as trivalent, with its 4f electrons held in the core, so their moment and levels are left out. Its PAW file is pslibrary's, regenerated with an added f projector that was set by agreement with VASP."], "structure": {"cell": {"a": 4.13, "b": 9.67, "c": 12.21}, "sites": [["Tm", "2a", 0, 0, 0], ["Tm", "4i", 0, 0, 0.3322], ["Rh", "2d", 0.5, 0, 0.5], ["Rh", "4h", 0, 0.2234, 0.5], ["Ga", "8l", 0, 0.2828, 0.1231], ["Ga", "8l", 0, 0.3704, 0.329]], "relaxed_in": "r²SCAN", "starting_structure": "a calculated one from the Materials Project"}, "values": {"unscreened_plasma_energy_of_free_electrons_eV": 3.22, "least_unscreened_plasma_energy_over_polarisations_eV": 2.42, "polarisation_of_plasmon_and_onset": "along b", "lowest_plasmon_eV": 14.48, "interband_onset_eV": null, "reflectance_percent": {"450 nm": 50, "550 nm": 52, "633 nm": 53, "650 nm": 52}, "permittivity_at_633_nm": {"ε1": 2.6, "ε2": 22}, "dip_in_reflectance": {"wavelength_nm": 480, "reflectance_percent": 48}, "interband_ε2": {"0.5 eV": 58, "0.75 eV": 43, "1 eV": 36, "1.25 eV": 26, "1.5 eV": 21, "2 eV": 22, "3 eV": 18, "5 eV": 9.0}, "colour_CIELAB": {"L*": 77, "a*": 2, "b*": 2, "C*": 2}, "sunlight_absorbed_by_an_opaque_piece_percent": 43, "daylight_through_a_10_nm_film_percent": 23, "width_of_hyperbolic_range_eV": 0.0, "absorption_of_a_small_sphere_in_water_um2_per_um3": {"400 to 700 nm": 13, "700 to 1350 nm": 5.7}, "mean_interband_ε2_from_800_to_2500_nm": 35}, "ground_state": {"method": "r²SCAN", "program": "our DFT code", "energy_above_hull_meV_per_atom": 39, "magnetic_order_without_4f_moments": "none"}, "notes_on_the_results": {"notes": ["The free electrons' plasma energy is 3.22 eV (3.5 along a, 3.7 along b and 2.4 along c). The plasmon is given for light polarised along b, where the crystal conducts best. That polarisation's ε₁ first rises through zero at 1.66 eV, but with an ε₂ of 15 that is too damped to count as a plasmon. The lowest zero that is sharp, or has little loss, is the plasmon at 14.48 eV.", "For light polarised along b, the ε₂ of the transitions between bands is already over 1 at 0.3 eV, the lowest energy that is looked at, so no onset is given. A clear window, in which it stays under 1 just above the plasmon, is looked for only where the plasmon lies under 5 eV.", "At 633 nm, by axis, ε is −1.1 + 31i along a, 3.0 + 18i along b and 6.0 + 18i along c. Depending on the polarisation, it reflects 61% along a, 50% along b and 48% along c, a contrast of 14 points by the unrounded values.", "The absorption of a small sphere of it in water has no strong, clear peak between 0.5 and 5 eV, but rises to 56 μm² per μm³ by 5 eV. The sphere's plasmon needs ε₁ near −3.5 and a small ε₂.", "From 0.52 eV to 1.65 eV, ε₁ is negative for one polarisation and positive for another, and that is the widest of several such stretches. But to count as hyperbolic it has to be larger in size than ε₂ in both, and no such range is 0.05 eV wide. Within that stretch it comes nearest at 0.72 eV, where ε is −0.04 + 32i along a, −41 + 58i along b and 17 + 50i along c."]}, "run_times": {"this_property": ["Our DFT code, r²SCAN single point with independent-particle optics (14 atoms, 288 k-points, 102 empty bands): 64 min on 4 vCPUs (AMD EPYC)."]}}